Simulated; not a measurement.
{"series": "One C atom in each repeat of the asymmetric 52.2° boundary (3 -4 0)/(2 -11 10) (Σ75) of RuAl (CsCl type)", "what_changes": "its site, of which the three lowest are chosen and the rest sampled", "about": "These values are gathered from the members' own records, and the series may have further members that aren't given here. A pair of members is compared in the methods that have both. The methods disagree on it if two put it in opposite orders, each by more than any stated margin, and it's otherwise too close to tell if one is within that margin. Signs are counted likewise. A percentage is null where the mean size is within the margin. Agreement between methods doesn't show that they're right.", "quantities": [{"quantity": "the added specific resistance at 300 K, in fΩ m²", "methods_and_checks": ["Plane-wave DFT, of one flat boundary in a small repeat, which r²SCAN relaxed from learned potentials' proposals. Clean, it has about 1.3 fΩ m² in r²SCAN. A resistance is from the Landauer transmission, and leaves out the perfect crystals' ballistic one. We found no usable measurement of what a known amount of an impurity adds to a boundary's resistance. On elemental metals' clean boundaries this method missed its lab check, as in earlier studies, since real polycrystals resisted up to several times as much. These energies haven't been compared with measurements."], "members": [{"member": "number 1 of a learned potential's 125 sites", "r²SCAN": 0.184, "PBEsol": 0.168, "LAK": 0.207}, {"member": "number 2 of a learned potential's 125 sites", "r²SCAN": 0.115, "PBEsol": 0.106, "LAK": 0.126}, {"member": "number 3 of a learned potential's 125 sites", "r²SCAN": 0.105, "PBEsol": 0.101, "LAK": 0.109}, {"member": "number 16 of a learned potential's 125 sites", "note": "In PBEsol: a crystal's potential in the slab strays from its bulk's by over 0.15 eV somewhere, so the slab may be too short.", "r²SCAN": 0.171, "PBEsol": 0.158, "LAK": 0.186}, {"member": "number 40 of a learned potential's 125 sites", "note": "The host has changed its form, which the added resistance includes. With the guests taken out again, r²SCAN relaxes it to 0.73 eV a repeat above the clean form, where it has 1.61 fΩ m² against the clean form's 1.34.", "r²SCAN": 0.258, "PBEsol": 0.217, "LAK": 0.309}, {"member": "number 65 of a learned potential's 125 sites", "r²SCAN": 0.089, "PBEsol": 0.085, "LAK": 0.099}, {"member": "number 89 of a learned potential's 125 sites", "r²SCAN": 0.127, "PBEsol": 0.116, "LAK": 0.139}, {"member": "number 113 of a learned potential's 125 sites", "r²SCAN": 0.242, "PBEsol": 0.214, "LAK": 0.275}], "agreement": {"margin": 0.02, "all methods": {"on_each_member's_sign": {"agree": 8, "disagree": 0}, "on_each_pair's_order": {"agree": 22, "disagree": 0, "too_close_to_tell": 6}}, "PBEsol against r²SCAN": {"on_each_member's_sign": {"agree": 8, "disagree": 0}, "on_each_pair's_order": {"agree": 22, "disagree": 0, "too_close_to_tell": 6}, "mean_difference": -0.0158, "mean_absolute_difference_as_percent_of_the_mean_size": 9.8, "mean_absolute_difference_in_changes_between_members_as_percent_of_their_mean_size": 19.0}, "LAK against r²SCAN": {"on_each_member's_sign": {"agree": 8, "disagree": 0}, "on_each_pair's_order": {"agree": 23, "disagree": 0, "too_close_to_tell": 5}, "mean_difference": 0.0199, "mean_absolute_difference_as_percent_of_the_mean_size": 12.3, "mean_absolute_difference_in_changes_between_members_as_percent_of_their_mean_size": 22.8}}}, {"quantity": "the segregation energy from the bulk, in eV for each guest, which favours the boundary if negative", "methods_and_checks": ["Plane-wave DFT, of one flat boundary in a small repeat, which r²SCAN relaxed from learned potentials' proposals. Clean, it has about 1.3 fΩ m² in r²SCAN. A resistance is from the Landauer transmission, and leaves out the perfect crystals' ballistic one. We found no usable measurement of what a known amount of an impurity adds to a boundary's resistance. On elemental metals' clean boundaries this method missed its lab check, as in earlier studies, since real polycrystals resisted up to several times as much. These energies haven't been compared with measurements."], "members": [{"member": "number 1 of a learned potential's 125 sites", "r²SCAN": -1.49, "PBEsol": -1.5, "RPBE": -1.36}, {"member": "number 2 of a learned potential's 125 sites", "r²SCAN": -1.48, "PBEsol": -1.44, "RPBE": -1.37}, {"member": "number 3 of a learned potential's 125 sites", "r²SCAN": -1.48, "PBEsol": -1.44, "RPBE": -1.37}, {"member": "number 16 of a learned potential's 125 sites", "note": "In PBEsol: a crystal's potential in the slab strays from its bulk's by over 0.15 eV somewhere, so the slab may be too short.", "r²SCAN": -0.48, "PBEsol": -0.48, "RPBE": -0.45}, {"member": "number 40 of a learned potential's 125 sites", "note": "The host has changed its form, which the added resistance includes. With the guests taken out again, r²SCAN relaxes it to 0.73 eV a repeat above the clean form, where it has 1.61 fΩ m² against the clean form's 1.34.", "r²SCAN": -0.22, "PBEsol": -0.14, "RPBE": -0.18}, {"member": "number 65 of a learned potential's 125 sites", "r²SCAN": 0.23, "PBEsol": 0.18, "RPBE": 0.18}, {"member": "number 89 of a learned potential's 125 sites", "r²SCAN": 0.61, "PBEsol": 0.57, "RPBE": 0.47}, {"member": "number 113 of a learned potential's 125 sites", "r²SCAN": 1.15, "PBEsol": 1.22, "RPBE": 1.07}], "agreement": {"margin": 0.1, "all methods": {"on_each_member's_sign": {"agree": 8, "disagree": 0}, "on_each_pair's_order": {"agree": 25, "disagree": 0, "too_close_to_tell": 3}}, "PBEsol against r²SCAN": {"on_each_member's_sign": {"agree": 8, "disagree": 0}, "on_each_pair's_order": {"agree": 25, "disagree": 0, "too_close_to_tell": 3}, "mean_difference": 0.0163, "mean_absolute_difference_as_percent_of_the_mean_size": 4.6, "mean_absolute_difference_in_changes_between_members_as_percent_of_their_mean_size": 4.8}, "RPBE against r²SCAN": {"on_each_member's_sign": {"agree": 8, "disagree": 0}, "on_each_pair's_order": {"agree": 25, "disagree": 0, "too_close_to_tell": 3}, "mean_difference": 0.0187, "mean_absolute_difference_as_percent_of_the_mean_size": 9.7, "mean_absolute_difference_in_changes_between_members_as_percent_of_their_mean_size": 9.7}}}]}